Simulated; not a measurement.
{"formula": "V5Mo4", "space_group": "I4/mmm", "property": "Bader charges", "method": {"name": "r²SCAN, with Bader's analysis of the density", "program": "our DFT code", "known_error": "In our tests on over 100 crystals, our DFT code's and VASP's mean charges of an element differed by 0.01 e in the median, and by about 0.3 e at most, in perchlorates, where our DFT code's match a calculation with all the electrons."}, "notes": ["Sites are numbered by element in the order of the structure's list, and are given only where an element's atoms differ by 0.05 e or more.", "A Bader charge is not an oxidation state: in a salt it's usually smaller, and in an alloy it also counts how the atoms share the space.", "Our own script averages the atoms' charges, and gives any maximum of the density on a bond between two like atoms of a non-metal or metalloid to those atoms.", "Electrons between the atoms, as in an electride, count as an atom's unless the density has a maximum there."], "structure": {"cell": {"a": 9.15, "c": 3.052}, "sites": [["V", "2a", 0, 0, 0], ["V", "8i", 0.335, 0, 0], ["Mo", "8h", 0.3333, 0.3333, 0]], "relaxed_in": "r²SCAN", "starting_structure": "a calculated one from the Alexandria database"}, "values": {"mean_charges_e": {"V": 0.45, "Mo": -0.56}, "charges_of_unlike_sites_e": {"V1": 0.63, "V2": 0.4}, "mean_basin_volumes_Å3": {"V": 11.7, "Mo": 17.3}}, "ground_state": {"method": "r²SCAN", "program": "our DFT code", "energy_above_hull_meV_per_atom": 15, "magnetic_order": "none"}, "run_times": {"this_property": ["Our DFT code, r²SCAN single point with Bader charges (9 atoms, 768 k-points): 32 s on 4 vCPUs (AMD EPYC)."]}}